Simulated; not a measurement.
{"material": "HfO2 with Y on 3.12% of the cation sites and H on 1.56% of the anion sites, stress-free", "series": ["HfO2 with 1 Y on cation sites and 1 X on anion sites, in a cell of 32 formula units, stress-free: the element X changes", "Fluorite oxides with 1 Y on cation sites and 1 H on anion sites, in a cell of 32 formula units, stress-free: the host changes", "HfO2 with 1 X on cation sites and 1 H on anion sites, in a cell of 32 formula units, stress-free: the element X changes", "HfO2 with n Y on cation sites and n H on anion sites, in a cell of 32 formula units, stress-free: the number n changes"], "method": "Plane-wave PAW DFT in our DFT code, with static nuclei, in a neutral periodic cell of 32 formula units, Hf31YO63H. Structures were searched with the learned potential PET-MAD, which also proposed the steps, and relaxed on r²SCAN+rVV10's forces at the k-point (¼, ¼, ¼). Values in r²SCAN, PBEsol and LDA are each relaxed again in that functional, on its own lattice, and HSE06's are single points on the r²SCAN+rVV10 structures. Energies, gaps and charges are taken on four k-points that include Γ, after a search for lower electronic states, which also tries spin in the main method, and in the others if the gap is narrow. A gap is between the last filled and the first empty level there, a defect's included. The smooth cutoff is centred at 570 eV, or 510 eV in HSE06. The cell's edges are free and its angles held. The polar phase's long axis is a, its polar and spacer layers alternate along b, and its polar axis is c. Space groups are those of the pure oxides. The starting state was tested for a plateau by relaxing its atoms further, towards 0.001 eV/Å, and then its cell if they moved, and any fall of over 0.5 meV per formula unit was kept. The reversed states and any minimum on a route weren't tested so. The cations are in one fixed quasi-random arrangement. Coordinations are Hoppe's effective ones, with their weighted bond lengths. The dopants' and vacancies' sites aren't searched again in the reversed state, so it can differ in energy. Uniform reversal is a climbing elastic band on which the rows of anions along c are held in step, as is the ions' net shift along a and b. The atoms are otherwise free. A barrier is its top over the starting state. That top wasn't tested for a second unstable direction, so a lower way may lie beside it. The polarisation is half the charge that a reversal moves along c, by Berry phases. Those phases, and the images' and the reversed state's energies, are at (¼, ¼, ¼). The steepest slope is the field along c at which the band's own path would run downhill throughout. Nothing is relaxed in a field, so it only estimates the intrinsic coercive field. Real films switch by nuclei and moving walls, at lower fields. The free path holds no atoms, and its barrier depends on the cell's size. It was searched with PET-MAD, on which its way between the saddles rests. The other methods have only the saddle that is highest in the main one.", "known_errors": ["The checks against measurements give mean differences, for r²SCAN+rVV10 unless another method is named. Our marks were set beforehand. A value's is in brackets, and changes between compositions or stresses have to be within 50% of their size, with 80% going the right way.", "The polarisation by the tetragonal route, against spontaneous ones inferred from Y-doped HfO2 films: 12% off on 3 values (mark 20%). This met our marks.", "That polarisation, against √3 times the remanent one of (111) HfO2 films with Ce, Y or Zr: 2.1 times as large on 5 values (mark 20%); the changes are 46% off; 2 of 2 go the right way. This missed our marks. A remanent value counts only the part of a film that is polar and switches.", "The steepest slope of a uniform reversal's energy against its polarisation, on the route where it's least, against the coercive fields along c of (111) HfO2 films with Ce, Y or Zr: 7.7 times as large on 5 values (mark 50%). This missed our marks. Films switch by nuclei and moving walls.", "Barriers have no measured values. Other dopants weren't checked, nor the effects of vacancies or strain.", "VASP's r²SCAN+rVV10 differs by 4% on 22 barriers (of 74 meV per formula unit on average).", "In undoped crystals, on 24 barriers (of 106 meV per formula unit on average), the differences from the RPA are 5% for r²SCAN+rVV10, 7% for r²SCAN, 5% for PBEsol, 9% for LDA and 12% for HSE06.", "The free path is searched twice, the second time harder, and the lower sound one is kept. ", "Our DFT code warns that the Berry phases' mesh is coarse, but 2×2×4 k-points changed 15 polarisations by 0.3% at most.", "Another quasi-random arrangement of the dopants changed 48 uniform barriers by 11% on average, and 37 meV per formula unit at most."], "starting_state": {"r²SCAN+rVV10": {"a_b_c_A": [5.235, 5.025, 5.054], "volume_per_cation_site_A3": 33.24, "by_element": {"Y": {"coordination": 6.9, "bond_A": 2.247, "bader_charge_e": 2.23}, "Hf": {"coordination": 6.8, "bond_A": 2.131, "bader_charge_e": 2.73}, "O": {"coordination": 3.4, "bond_A": 2.132, "bader_charge_e": -1.37}, "H": {"coordination": 3.0, "bond_A": 2.132, "bader_charge_e": -0.66}}, "mean_anion_shifts_from_fluorite_A": {"tetragonal_along_a": 0.35, "polar_along_c": 0.283, "antipolar_along_c": 0.282}}, "gap_eV": {"r²SCAN+rVV10": 4.85, "HSE06": 5.99}}, "uniform_reversal": {"by the tetragonal structure": {"motion": "The threefold oxygens go back through their fluorite sites, and the same layers end polar.", "barrier_meV_per_formula_unit": {"r²SCAN+rVV10": 79.2, "r²SCAN": 79.7, "PBEsol": 73.6, "LDA": 72.4, "HSE06": 73.7}, "polarisation_uC_per_cm2": {"r²SCAN+rVV10": 52.1, "r²SCAN": 50.2, "PBEsol": 52.4, "LDA": 54.7}, "steepest_slope_as_a_field_there_and_back_MV_per_cm": {"r²SCAN+rVV10": [17.8, 17.4], "r²SCAN": [17.8, 17.1], "PBEsol": [16.6, 16.3], "LDA": [16.9, 17.1]}, "reversed_state's_energy_meV_per_formula_unit": {"r²SCAN+rVV10": 7.1, "r²SCAN": 6.8, "PBEsol": 6.5, "LDA": 7.0}, "r²SCAN+rVV10": {"tetragonal_minimum": "yes", "anions'_mean_travel_against_the_cations_A": 0.564, "effective_charge_of_an_anion_over_that_travel_e": -1.91, "images": {"charge_switched_uC_per_cm2": [0.0, 6.8, 13.4, 20.4, 28.1, 36.6, 50.6, 69.1, 76.0, 83.5, 90.6, 97.2, 104.1], "energy_meV_per_formula_unit": [0.0, 8.8, 30.3, 55.0, 72.6, 77.6, 75.2, 79.1, 76.3, 61.9, 38.1, 16.2, 7.1], "largest_force_left_eV_per_A": 0.06}}, "top": {"r²SCAN+rVV10": {"a_b_c_A": [5.197, 5.057, 5.062], "volume_per_cation_site_A3": 33.26, "by_element": {"Y": {"coordination": 7.4, "bond_A": 2.265, "bader_charge_e": 2.23}, "Hf": {"coordination": 6.4, "bond_A": 2.127, "bader_charge_e": 2.73}, "O": {"coordination": 3.2, "bond_A": 2.131, "bader_charge_e": -1.37}, "H": {"coordination": 2.6, "bond_A": 2.11, "bader_charge_e": -0.65}}, "mean_anion_shifts_from_fluorite_A": {"tetragonal_along_a": 0.283, "polar_along_c": -0.084, "antipolar_along_c": -0.057}}, "gap_eV": {"r²SCAN+rVV10": 5.11, "HSE06": 6.16}}}, "with the layers changing roles": {"motion": "The spacer layers turn polar as the polar ones turn into spacers. Halfway is the Pbcn structure, or the tetragonal one where the antipolar shift vanishes.", "barrier_meV_per_formula_unit": {"r²SCAN+rVV10": 95.3, "r²SCAN": 68.3, "PBEsol": 93.0, "LDA": 137.6, "HSE06": 55.5}, "HSE06_along_the_band": {"about": "The r²SCAN+rVV10 top is image 8, where the start is 0. HSE06 was run on each inner image whose r²SCAN+rVV10 energy over the start is positive and exceeds 80% of HSE06's at that top, and its highest counts as its top. Its own path wasn't relaxed.", "energy_by_image_meV_per_formula_unit": {"2": 35.2, "3": 51.6, "4": 48.2, "5": 25.4, "6": 8.7, "7": 26.7, "8": 52.2, "9": 55.5, "10": 41.4}}, "another_way": "In r²SCAN+rVV10 this band keeps an antipolar shift halfway, as the Pbcn structure does. A second band to the same state, begun by the tetragonal structure, has a barrier of 83.8 meV per formula unit. So this route's other values aren't for the lowest way to that state.", "polarisation_uC_per_cm2": {"r²SCAN+rVV10": 52.5, "r²SCAN": 50.6, "PBEsol": 52.9, "LDA": 55.4}, "steepest_slope_as_a_field_there_and_back_MV_per_cm": {"r²SCAN+rVV10": [17.7, 16.2], "r²SCAN": [15.6, 15.2], "PBEsol": [17.0, 15.8], "LDA": [22.3, 20.8]}, "reversed_state's_energy_meV_per_formula_unit": {"r²SCAN+rVV10": 11.0, "r²SCAN": 10.7, "PBEsol": 10.3, "LDA": 11.4}, "antipolar_shift_near_halfway_A": {"r²SCAN+rVV10": 0.39, "r²SCAN": 0.4, "PBEsol": 0.39, "LDA": 0.38}, "r²SCAN+rVV10": {"anions'_mean_travel_against_the_cations_A": 0.564, "effective_charge_of_an_anion_over_that_travel_e": -1.93, "images": {"charge_switched_uC_per_cm2": [0.0, 10.2, 21.3, 31.0, 39.2, 47.6, 52.5, 57.5, 66.9, 74.3, 83.9, 95.1, 105.1], "energy_meV_per_formula_unit": [0.0, 16.5, 55.7, 84.5, 93.1, 83.9, 76.3, 84.7, 95.4, 88.3, 62.2, 25.9, 11.0], "largest_force_left_eV_per_A": 0.06}}, "top": {"r²SCAN+rVV10": {"a_b_c_A": [5.508, 5.005, 5.124], "volume_per_cation_site_A3": 35.32, "by_element": {"Y": {"coordination": 6.4, "bond_A": 2.238, "bader_charge_e": 2.24}, "Hf": {"coordination": 5.8, "bond_A": 2.084, "bader_charge_e": 2.73}, "O": {"coordination": 2.9, "bond_A": 2.087, "bader_charge_e": -1.37}, "H": {"coordination": 2.9, "bond_A": 2.099, "bader_charge_e": -0.65}}, "mean_anion_shifts_from_fluorite_A": {"tetragonal_along_a": 0.478, "polar_along_c": -0.087, "antipolar_along_c": 0.311}}, "gap_eV": {"r²SCAN+rVV10": 5.26, "HSE06": 6.39}}}, "across the cation planes": {"motion": "The threefold oxygens go on through a plane of cations, by the Pbcm structure. That moves charge the opposite way to the other two routes.", "barrier_meV_per_formula_unit": {"r²SCAN+rVV10": 163.7, "r²SCAN": 177.1, "PBEsol": 166.3, "LDA": 162.7, "HSE06": 194.7}, "polarisation_uC_per_cm2": {"r²SCAN+rVV10": 67.4, "r²SCAN": 68.7, "PBEsol": 67.2, "LDA": 66.9}, "steepest_slope_as_a_field_there_and_back_MV_per_cm": {"r²SCAN+rVV10": [17.1, 17.1], "r²SCAN": [18.0, 17.9], "PBEsol": [17.5, 17.6], "LDA": [17.9, 17.9]}, "reversed_state's_energy_meV_per_formula_unit": {"r²SCAN+rVV10": -0.1, "r²SCAN": 0.0, "PBEsol": -0.1, "LDA": -0.1}, "r²SCAN+rVV10": {"anions'_mean_travel_against_the_cations_A": 0.698, "effective_charge_of_an_anion_over_that_travel_e": -2.0, "images": {"charge_switched_uC_per_cm2": [0.0, 8.0, 19.2, 33.9, 50.4, 67.4, 84.4, 100.8, 115.6, 126.8, 134.8], "energy_meV_per_formula_unit": [0.0, 10.6, 44.6, 96.9, 144.5, 163.6, 144.6, 97.0, 44.7, 10.5, -0.1], "largest_force_left_eV_per_A": 0.06}}, "top": {"r²SCAN+rVV10": {"a_b_c_A": [5.266, 4.982, 4.946], "volume_per_cation_site_A3": 32.44, "by_element": {"Y": {"coordination": 6.8, "bond_A": 2.248, "bader_charge_e": 2.21}, "Hf": {"coordination": 6.1, "bond_A": 2.11, "bader_charge_e": 2.72}, "O": {"coordination": 3.1, "bond_A": 2.1, "bader_charge_e": -1.36}, "H": {"coordination": 2.1, "bond_A": 2.081, "bader_charge_e": -0.66}}, "mean_anion_shifts_from_fluorite_A": {"tetragonal_along_a": 0.368, "polar_along_c": 0.618, "antipolar_along_c": 0.618}}, "gap_eV": {"r²SCAN+rVV10": 4.9, "HSE06": 5.91}}}}, "easiest_uniform_route": {"r²SCAN+rVV10": "by the tetragonal structure", "r²SCAN": "with the layers changing roles", "PBEsol": "by the tetragonal structure", "HSE06": "with the layers changing roles", "note": "r²SCAN+rVV10 counts the second band with the layers changing roles. The other methods have only the first bands."}, "lowest_free_path_found": {"search": "PET-MAD relaxed 14 paths, towards 3 reversed states. The one that was kept, by its r²SCAN+rVV10 top, began as the route across the cation planes, taken by single rows of oxygen. It has 6 high summits in PET-MAD, of which r²SCAN+rVV10 refined 1. No path began from the second, lower band with the layers changing roles, which might have led to a lower one.", "barrier_meV_per_formula_unit": {"r²SCAN+rVV10": 61.5, "r²SCAN": 65.8, "PBEsol": 60.4, "LDA": 60.4}, "PET-MAD": {"deepest_well_on_the_way_under_both_polar_states_meV_per_formula_unit": 11}, "r²SCAN+rVV10": {"barrier_eV_per_cell": 1.97, "barrier_over_the_lowest_uniform_one": 0.78, "rows_of_oxygen_at_the_top": {"under a fifth of the way": 5, "on their way": 3, "over four fifths of the way": 0}}, "top": {"r²SCAN+rVV10": {"a_b_c_A": [5.229, 4.998, 5.049], "volume_per_cation_site_A3": 32.99, "by_element": {"Y": {"coordination": 6.9, "bond_A": 2.25, "bader_charge_e": 2.23}, "Hf": {"coordination": 6.7, "bond_A": 2.129, "bader_charge_e": 2.72}, "O": {"coordination": 3.4, "bond_A": 2.128, "bader_charge_e": -1.36}, "H": {"coordination": 3.0, "bond_A": 2.121, "bader_charge_e": -0.66}}, "mean_anion_shifts_from_fluorite_A": {"tetragonal_along_a": 0.348, "polar_along_c": 0.454, "antipolar_along_c": 0.458}}, "gap_eV": {"r²SCAN+rVV10": 4.84, "HSE06": 5.95}}}, "changes": {"from": "HfO2, stress-free", "the barrier to uniform reversal by the tetragonal structure, in meV per formula unit": {"r²SCAN+rVV10": -6.4, "r²SCAN": -4.9, "PBEsol": -6.2, "LDA": -6.5, "HSE06": -6.5, "methods_agree_on_the_sign": "yes"}, "the barrier to uniform reversal with the layers changing roles, in meV per formula unit": {"r²SCAN+rVV10": 2.5, "r²SCAN": 2.8, "PBEsol": 2.7, "LDA": 3.0, "HSE06": 3.5, "methods_agree_on_the_sign": "yes"}, "the barrier to uniform reversal across the cation planes, in meV per formula unit": {"r²SCAN+rVV10": -4.0, "r²SCAN": -4.9, "PBEsol": -4.2, "LDA": -3.5, "HSE06": -5.4, "methods_agree_on_the_sign": "yes"}, "the barrier on the lowest free path found, in meV per formula unit": {"r²SCAN+rVV10": 0.6, "r²SCAN": 0.4, "PBEsol": 0.4, "LDA": 0.7, "HSE06": 0.1, "methods_agree_on_the_sign": "too close to tell"}, "the polarisation that reverses by the tetragonal structure, in μC/cm²": {"r²SCAN+rVV10": -1.8, "r²SCAN": -2.0, "PBEsol": -2.0, "LDA": -2.2, "methods_agree_on_the_sign": "yes"}, "the polarisation that reverses across the cation planes, in μC/cm²": {"r²SCAN+rVV10": -0.8, "r²SCAN": -0.6, "PBEsol": -0.5, "LDA": -0.5, "methods_agree_on_the_sign": "yes"}}, "r²SCAN+rVV10_structure_at_the_top_by_the_tetragonal_structure": {"cell_A": [[10.394, 0.0, 0.0], [0.0, 10.114, 0.0], [0.0, 0.0, 10.123]], "fractional_positions": {"Y": "0.0009 0.0025 0.0217", "Hf": "0.9986 0.0001 0.5224; 0.0047 0.2450 0.2722; 0.0033 0.2488 0.7713; 0.9989 0.5008 0.0223; 0.9979 0.4965 0.5191; 0.0030 0.7477 0.2731; 0.0044 0.7439 0.7670; 0.2527 0.9999 0.2730; 0.2572 0.0071 0.7770; 0.2450 0.2506 0.0233; 0.2463 0.2504 0.5253; 0.2534 0.5039 0.2767; 0.2571 0.5071 0.7778; 0.2435 0.7496 0.0266; 0.2464 0.7533 0.5267; 0.4956 0.0036 0.0271; 0.4933 0.0047 0.5246; 0.5004 0.2485 0.2756; 0.5077 0.2518 0.7762; 0.4932 0.5023 0.0289; 0.4935 0.5043 0.5269; 0.5040 0.7481 0.2780; 0.5119 0.7496 0.7772; 0.7539 0.0004 0.2721; 0.7499 0.0054 0.7663; 0.7449 0.2432 0.0254; 0.7473 0.2498 0.5195; 0.7545 0.4974 0.2735; 0.7564 0.5011 0.7733; 0.7421 0.7408 0.0307; 0.7488 0.7483 0.5219", "O": "0.1493 0.1233 0.1492; 0.1002 0.1211 0.3961; 0.1502 0.1158 0.6417; 0.1123 0.1331 0.8898; 0.0904 0.3641 0.1357; 0.1535 0.3707 0.3886; 0.0939 0.3636 0.6349; 0.1570 0.3791 0.8918; 0.1476 0.6136 0.1436; 0.1011 0.6213 0.3956; 0.1499 0.6204 0.6476; 0.1024 0.6266 0.8973; 0.1042 0.8602 0.1457; 0.1541 0.8716 0.3915; 0.0936 0.8637 0.6345; 0.1555 0.8721 0.8865; 0.3967 0.1330 0.1464; 0.3495 0.1311 0.3963; 0.3996 0.1380 0.6459; 0.3567 0.1342 0.8982; 0.3418 0.3870 0.1360; 0.4048 0.3849 0.3867; 0.3416 0.3908 0.6343; 0.4085 0.3873 0.8846; 0.3958 0.6333 0.1492; 0.3505 0.6319 0.3989; 0.4016 0.6379 0.6483; 0.3545 0.6345 0.8989; 0.3460 0.8877 0.1325; 0.4049 0.8841 0.3858; 0.3427 0.8918 0.6330; 0.4128 0.8880 0.8817; 0.6446 0.1119 0.1418; 0.5999 0.1177 0.3918; 0.6477 0.1246 0.6420; 0.6026 0.1161 0.8920; 0.5910 0.3602 0.1335; 0.6539 0.3648 0.3843; 0.5947 0.3730 0.6379; 0.6609 0.3629 0.8838; 0.6437 0.6133 0.1506; 0.6012 0.6198 0.4000; 0.6517 0.6259 0.6503; 0.6035 0.6172 0.9007; 0.5926 0.8605 0.1342; 0.6555 0.8652 0.3861; 0.5959 0.8748 0.6394; 0.6716 0.8631 0.8853; 0.8878 0.1368 0.1539; 0.8501 0.1218 0.4020; 0.8992 0.1262 0.6478; 0.8516 0.1273 0.8940; 0.8399 0.3889 0.1266; 0.9026 0.3771 0.3837; 0.8440 0.3816 0.6326; 0.9097 0.3894 0.8784; 0.8971 0.6295 0.1460; 0.8504 0.6240 0.3972; 0.9021 0.6241 0.6437; 0.8531 0.6406 0.8922; 0.8443 0.8785 0.1347; 0.9035 0.8766 0.3896; 0.8472 0.8760 0.6437", "H": "0.9120 0.8827 0.8705"}}, "run_times": ["tighter r²SCAN+rVV10 relaxations of the phases in our DFT code, 5 runs (96 atoms): 70 to 148 s each on 8 vCPUs (AMD EPYC 9755).", "one route's r²SCAN+rVV10 relaxations and elastic bands in our DFT code, with starts and steps from PET-MAD, 4 runs (96 atoms): 861 to 1,795 s each on 8 vCPUs (AMD EPYC 9755).", "a search for paths with PET-MAD, and its r²SCAN+rVV10 saddles in our DFT code, 2 runs (96 atoms): 1,074 to 1,925 s each on 16 vCPUs (AMD EPYC 9755).", "r²SCAN+rVV10 single points in our DFT code, with a search for lower electronic states and Bader charges (96 atoms): 2,279 s on 8 vCPUs (AMD EPYC 9755).", "the phases, bands and saddle relaxed again in r²SCAN, in our DFT code, with steps from PET-MAD (96 atoms): 2,841 s on 8 vCPUs (AMD EPYC 9755).", "tighter r²SCAN relaxations of the phases in our DFT code (96 atoms): 298 s on 8 vCPUs (AMD EPYC 9755).", "r²SCAN single points in our DFT code, with a search for lower electronic states (96 atoms): 975 s on 8 vCPUs (AMD EPYC 9755).", "the phases, bands and saddle relaxed again in PBEsol, in our DFT code, with steps from PET-MAD (96 atoms): 1,511 s on 8 vCPUs (AMD EPYC 9755).", "tighter PBEsol relaxations of the phases in our DFT code (96 atoms): 256 s on 8 vCPUs (AMD EPYC 9755).", "PBEsol single points in our DFT code, with a search for lower electronic states (96 atoms): 266 s on 8 vCPUs (AMD EPYC 9755).", "the phases, bands and saddle relaxed again in LDA, in our DFT code, with steps from PET-MAD (96 atoms): 1,658 s on 8 vCPUs (AMD EPYC 9755).", "tighter LDA relaxations of the phases in our DFT code (96 atoms): 214 s on 8 vCPUs (AMD EPYC 9755).", "LDA single points in our DFT code, with a search for lower electronic states (96 atoms): 226 s on 8 vCPUs (AMD EPYC 9755).", "HSE06 single points in our DFT code, with a search for lower electronic states, 2 runs (96 atoms): 80 to 106 s each on one H100.", "r²SCAN+rVV10 single points in our DFT code, with a search for lower electronic states and Berry phases (96 atoms): 2,790 s on 8 vCPUs (AMD EPYC 9755).", "r²SCAN single points in our DFT code, with a search for lower electronic states and Berry phases (96 atoms): 3,064 s on 8 vCPUs (AMD EPYC 9755).", "PBEsol single points in our DFT code, with a search for lower electronic states and Berry phases (96 atoms): 677 s on 8 vCPUs (AMD EPYC 9755).", "LDA single points in our DFT code, with a search for lower electronic states and Berry phases (96 atoms): 689 s on 8 vCPUs (AMD EPYC 9755).", "r²SCAN+rVV10 single points in our DFT code, with a search for lower electronic states (96 atoms): 211 s on 8 vCPUs (AMD EPYC 9755)."]}